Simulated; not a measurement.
{"material": "amorphous Si₅₄K₃₀B₁₆ oxide", "nominal_atomic_percent": {"B": 6.48, "K": 12.15, "O": 59.51, "Si": 21.86}, "how_its_cells_were_made": "The learned potential PET-MAD-S 1.6 cooled 6 melts of about 100 atoms (starting temperature 4000 to 4500 K) at 110 to 120 K/ps, with its pressure corrected to DFT's, to 45% of their starting temperature, and then to 300 K in a few ps. VASP, in r²SCAN+rVV10 without spin, then relaxed each glass's atoms and volume at 0 K. Springs kept the hot anions from pairing. So fast a quench leaves more disorder than a real glass has, and the composition may really crystallise or unmix.", "cell": "Number 5 of 6. One cell's values scatter about the glass's.", "atoms_in_the_cell": {"B": 6, "K": 12, "O": 59, "Si": 22}, "structure": {"method": "A learned potential's quench, last relaxed in r²SCAN+rVV10 by our DFT code.", "cubic_cell_side_angstrom": 11.774, "positions_angstrom": {"B": [[3.44, 0.8, 11.18], [11.35, 3.87, 4.55], [8.6, 1.66, 5.21], [5.52, 2.59, 6.73], [6.22, 5.58, 2.08], [1.25, 8.93, 8.44]], "K": [[6.69, 2.16, 1.2], [10.74, 7.33, 3.93], [7.98, 6.38, 10.83], [11.13, 11.67, 7.5], [4.52, 6.67, 8.87], [7.02, 10.05, 1.91], [4.09, 11.0, 3.07], [0.79, 7.0, 10.83], [7.4, 9.64, 5.47], [4.2, 4.78, 5.02], [10.55, 0.54, 11.58], [4.43, 10.53, 7.65]], "O": [[1.36, 2.65, 1.87], [11.52, 4.23, 3.22], [0.57, 10.18, 11.7], [3.51, 4.52, 7.5], [0.99, 5.14, 7.03], [2.17, 9.72, 4.48], [10.82, 3.36, 0.75], [9.12, 7.88, 9.08], [0.39, 0.1, 4.29], [7.51, 0.99, 5.59], [5.37, 11.23, 5.39], [11.66, 9.57, 5.05], [9.77, 0.92, 5.05], [0.57, 0.11, 9.69], [11.09, 3.21, 9.95], [8.33, 10.28, 9.65], [8.29, 3.36, 8.32], [6.46, 2.57, 10.1], [1.98, 9.49, 9.54], [8.61, 1.11, 9.65], [1.52, 2.44, 11.03], [7.46, 6.01, 1.65], [6.17, 3.78, 6.82], [3.82, 6.76, 0.0], [4.05, 1.37, 10.1], [2.06, 8.45, 1.14], [5.33, 4.89, 1.31], [10.44, 5.6, 11.13], [1.52, 7.46, 8.3], [6.2, 0.03, 9.53], [3.32, 6.38, 2.28], [3.47, 1.54, 0.6], [1.62, 4.66, 9.57], [6.08, 5.92, 3.42], [8.05, 8.01, 3.5], [6.65, 8.89, 8.02], [11.56, 9.09, 8.67], [10.92, 7.11, 7.12], [1.39, 2.75, 8.2], [9.29, 9.4, 7.29], [1.32, 7.41, 5.69], [8.27, 5.22, 6.52], [4.7, 8.77, 1.74], [8.65, 5.44, 3.93], [6.77, 5.55, 8.78], [1.64, 9.59, 7.16], [8.63, 3.01, 4.96], [10.81, 1.74, 2.72], [8.75, 3.46, 10.97], [1.68, 10.95, 2.32], [2.96, 4.21, 0.57], [11.74, 9.4, 2.53], [10.62, 4.68, 5.37], [6.16, 0.91, 3.28], [0.0, 2.63, 4.96], [5.25, 1.78, 7.82], [7.7, 11.71, 0.06], [5.17, 2.16, 5.48], [2.82, 11.37, 11.12]], "Si": [[1.3, 9.05, 5.69], [8.99, 4.57, 5.26], [3.83, 5.47, 1.02], [1.44, 10.79, 10.39], [2.05, 4.29, 7.97], [10.29, 4.06, 11.12], [5.99, 0.81, 4.85], [8.11, 9.12, 8.52], [11.58, 3.04, 2.1], [0.77, 10.37, 3.72], [7.66, 6.53, 3.26], [5.48, 1.48, 9.37], [7.68, 11.62, 10.26], [3.55, 7.81, 1.36], [0.91, 3.16, 9.71], [7.31, 4.57, 7.71], [11.14, 1.3, 4.26], [10.31, 8.32, 8.03], [0.75, 6.72, 7.07], [1.11, 9.76, 1.38], [8.07, 2.65, 9.74], [2.35, 2.71, 0.6]]}}, "density": {"method": "The volume that VASP's r²SCAN+rVV10 gave after the learned potential's quench.", "known_error": "It was 4% from the measured density (root mean square) in 45 oxide glasses and dense films.", "g_per_cm3": 2.13}, "thermal_conductivity": {"method": "Calculated by the harmonic theory of Allen and Feldman, in r²SCAN+rVV10 without spin, by our plane-wave PAW DFT code. That relaxed the cell's atoms again at its volume, to 0.003 eV/Å, and found its force constants by perturbation theory, at 500 eV and Γ. They were interpolated to 4×4×4 wavevectors, with the long-ranged forces of the Born charges. A mode's diffusivity sums its couplings to the others by the heat flux, and we gave that sum's delta function a Gaussian's standard deviation of 1.4 meV, which is four spacings of the lower half of the modes. The modes have Bose–Einstein statistics, and the structure is frozen at every temperature. Anharmonicity, the long free paths of sound waves, any electrons' heat and a film's interfaces are left out.", "known_error": "It usually reads low, and it failed its check on films. For about 55 bulk oxide glasses at room temperature, it gave a median 0.8 of the measured value, and 0.65 to 1.1 for eight in ten. About a quarter of those were measured as diffusivities, which we multiplied by our own heat capacities. For 19 oxide and nitride films the median was 0.8 too, but that range was 0.5 to 1.6, and it predicted the changes between one laboratory's films no better than assuming none. In–Zn and In–Ga–Zn oxides read 0.45 to 0.75, and no oxide of Hf or Zr could be checked. Other temperatures are nearly unchecked, and the cold values can be much lower still, as Si₃N₄'s was at 100 K.", "cautions": ["Some of these results are doubtful; see the notes after them."], "at_300_k_w_per_m_k": 0.515, "along_x_y_and_z_at_300_k_w_per_m_k": [0.472, 0.513, 0.559], "by_temperature_w_per_m_k": {"100 K": 0.308, "150 K": 0.388, "200 K": 0.443, "250 K": 0.484, "300 K": 0.515, "400 K": 0.558, "500 K": 0.585, "600 K": 0.603}, "notes_on_the_results": {"cautions": ["In this cell, some interpolated modes away from Γ are imaginary, and are left out.", "It had an imaginary mode of 5.1 cm⁻¹ at Γ, and was pushed along that and relaxed again."]}}, "dielectric_response": {"method": "Perturbation theory in r²SCAN+rVV10 by our DFT code, on a shifted 2×2×2 mesh, with the ions' part from the harmonic modes at Γ. One soft mode can dominate that part in a cell.", "known_error": "These weren't themselves checked against measurements. In 356 oxide cells both constants were a median 2% above those of a method in VASP, whose static constant erred by about 25% against measured oxides. That one was 1.6 to 1.8 times too high for five of nine films with much La or Zr, and only 0.4 to 0.6 of the four highest measured constants, those of Nb₂O₅, SrTa₂O₆, LaLuO₃ and a bismuth borate.", "electronic_dielectric_constant": 2.11, "static_dielectric_constant": 5.31, "mean_born_charges_e": {"B": 2.14, "K": 1.16, "O": -1.53, "Si": 2.89}}, "run_times": ["r²SCAN+rVV10 relaxation, perturbation theory with a field and Allen–Feldman sums in our DFT code (99 atoms): 1,086 s on 16 vCPUs (AMD EPYC)."]}